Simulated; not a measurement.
{"formula": "Ca2ScPd5Zn2", "space_group": "P4/mbm", "property": "electric field gradients and quadrupole couplings", "method": {"name": "r²SCAN", "program": "our DFT code", "known_error": "In our tests on 74 crystals, 83 quadrupole couplings of various elements lay typically 10% from the measured ones, and within 25% four times in five, though small ones can be far off."}, "notes": ["The gradients are for atoms at rest. Vzz is the tensor's principal value of largest size. A coupling is the size of eQVzz/h, for the isotope's tabulated quadrupole moment Q (Stone, IAEA, INDC(NDS)-0833, 2021). A site's number counts its element's sites in the structure's order."], "caution": "Some of these results are doubtful; see the notes after them.", "structure": {"cell": {"a": 9.928, "c": 3.648}, "sites": [["Ca", "4g", 0.1742, 0.6742, 0], ["Sc", "2a", 0, 0, 0], ["Pd", "2c", 0, 0.5, 0.5], ["Pd", "8j", 0.0669, 0.2051, 0.5], ["Zn", "4g", 0.3768, 0.8768, 0]], "relaxed_in": "r²SCAN", "starting_structure": "a calculated one from the Alexandria database"}, "values": {"sites": {"Ca": {"Vzz_1e21_V_per_m2": -0.97, "asymmetry": 0.56, "isotope": "43Ca", "quadrupole_coupling_size_MHz": 0.955, "highest_NQR_line_MHz": 0.198}, "Sc": {"Vzz_1e21_V_per_m2": -2.67, "asymmetry": 0.0, "Vzz_axis": "along c", "isotope": "45Sc", "quadrupole_coupling_size_MHz": 14.2, "highest_NQR_line_MHz": 3.05}, "Pd1": {"Vzz_1e21_V_per_m2": -8.92, "asymmetry": 0.27, "isotope": "105Pd", "quadrupole_coupling_size_MHz": 142, "highest_NQR_line_MHz": 42.1}, "Pd2": {"Vzz_1e21_V_per_m2": 6.33, "asymmetry": 0.34, "isotope": "105Pd", "quadrupole_coupling_size_MHz": 101, "highest_NQR_line_MHz": 29.6}, "Zn": {"Vzz_1e21_V_per_m2": -4.22, "asymmetry": 0.01, "isotope": "67Zn", "quadrupole_coupling_size_MHz": 12.4, "highest_NQR_line_MHz": 3.73}}}, "ground_state": {"method": "r²SCAN", "program": "our DFT code", "energy_above_hull_meV_per_atom": 64, "magnetic_order": "none"}, "notes_on_the_results": {"notes": ["The gradient at Pd1 and Pd2 is what is left of large parts that cancel. In our repeats of gradients over 0.3 × 10²¹ V/m² that passed our other checks, our DFT code's and VASP's sizes differed by over a quarter at 3 of 36 sites of Pd and 12 of 55 of Pt.", "At Ca, Pd1, Pd2 and Zn, a coarser mesh of k-points may change the gradient by up to a quarter, or by 0.04 × 10²¹ V/m² where it is small."]}, "run_times": {"this_property": ["Our DFT code, r²SCAN single point with electric field gradients, 2 runs (20 atoms): 25 s (252 k-points) and 80 s (550 k-points) on 16 vCPUs (Intel Xeon)."]}}